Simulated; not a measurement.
{"formula": "Sr4Se3S", "space_group": "R-3m", "property": "point defect", "of": {"defect": "interstitial Sr"}, "method": {"name": "HSE06 supercell at one k-point, with the atoms held where r²SCAN+rVV10 left them after a search in PBEsol, and corrected for its size", "program": "VASP 6.6.1, with our DFT code for the band gap and the permittivities, and pydefect 0.10.1 for the correction"}, "notes": ["Charges from +2 to −2 were calculated, in a supercell of 56 atoms whose images lie 11.6 Å apart. There, at one mean-value k-point, away from Γ, VASP relaxed eleven defect structures with PBEsol, and then, with r²SCAN+rVV10, the best at each charge that the defect held. A relaxation stops, often at its first step in the second functional, once it is predicted to gain under 4 meV more in the first or 8 meV in the second, and that gain is counted. One that runs out of steps may have up to 50 meV left. The size correction (after Kumagai and Oba) uses a static permittivity of 10.2.", "Only its likeliest places were calculated, so a lower one may have been missed. Only the nearest neighbours are listed, so longer bonds may be left out.", "The remaining notes are on the crystal's structure and ground state.", "The gap in r²SCAN+rVV10 is typically 20 to 30% too narrow, by our tests."], "caution": "Some of these results are doubtful; see the notes after them.", "structure": {"cell": {"a": 4.373, "c": 42.869}, "sites": [["Sr", "6c", 0, 0, 0.127], ["Sr", "6c", 0, 0, 0.3757], ["Se", "3a", 0, 0, 0], ["Se", "6c", 0, 0, 0.2486], ["S", "3b", 0, 0, 0.5]], "relaxed_in": "r²SCAN+rVV10", "starting_structure": "a calculated one from the Materials Project"}, "values": {"host_band_gap_eV": 3.09, "stable_charges": [2, 1, 0], "further_charges_may_be_stable": true, "transition_levels": [{"charges": "+2/+1", "above_valence_band_eV": null, "below_conduction_band_eV": null}, {"charges": "+1/0", "above_valence_band_eV": null, "below_conduction_band_eV": null}]}, "ground_state": {"method": "r²SCAN+rVV10", "program": "our DFT code", "energy_above_hull_meV_per_atom": 4, "magnetic_order": "none"}, "notes_on_the_results": {"notes": ["VASP then ran HSE06 on three of the defect's structures and on the perfect cell, with the atoms held. Those are the states that were stable in r²SCAN or might become so, and the hybrid hasn't tested any other charge. The valence-band top is the perfect cell's highest level, moved by r²SCAN's step from its k-point to the true top, and the gap of 3.1 eV is HSE06's by our DFT code.", "A carrier that is widely spread in r²SCAN isn't shown to be localised in the hybrid. In so small a cell its exchange with itself and the size correction then make its level too deep, so that isn't settled.", "As the Fermi level rises through the gap, the defect's charge goes from +2 to +1, then 0. (+2/+1) isn't settled, and came out 2.84 eV above the valence-band top and 0.26 eV below the conduction-band bottom. (+1/0) isn't settled: at a charge of 0, a further electron may well be held like the one before it, but this method can't show by how much. It isn't known whether the defect can turn negative.", "Counting from the valence-band top, the study from r²SCAN+rVV10's energies, in the same gap, has (+2/+1) at 2.90 eV; (+1/0) not settled.", "At a charge of +2, it has 1 S at 2.68 Å, 3 Se at 2.78 Å and 4 Sr at 3.16 to 3.20 Å. At a charge of +1, with one unpaired electron and 41% of the atoms' spin on four Sr, it has 1 S at 2.70 Å, 3 Se at 2.80 Å and 4 Sr at 3.09 to 3.17 Å.", "These further numbers aren't settled. By HSE06's own states, at +2, +1 and 0, (+1/0) lies 0.03 eV inside the conduction band. The energy of so spread an electron depends on the cell. At its one k-point, the perfect crystal's lowest empty level lies 0.49 eV above the conduction-band bottom, and the electron gains up to 0.08 eV by exchange with itself.", "HSE06 often makes so wide a gap too narrow, by a few tenths of an eV or, in the widest, by over 2 eV, so levels may lie further from one edge or both than is given, and one just inside the true gap may be missed."], "on_the_method": {"known_error": "This sort of defect wasn't checked systematically, but donors' levels deeper than 0.1 eV were 0.3 eV from measured ones on average, and anion vacancies' 0.5 eV."}}, "run_times": {"this_property": ["Our DFT code, r²SCAN single point, 2 runs (8 atoms): 5 s (49 k-points) and 12 s (196 k-points) on 4 vCPUs (AMD EPYC).", "Our DFT code, r²SCAN single point with band energies, 2 runs (8 atoms, 49 k-points): 9 s (bands at 9 k-points) and 11 s (bands at 41 k-points) on 4 vCPUs (AMD EPYC).", "Our DFT code, HSE06 single point with band energies (8 atoms, 49 k-points, bands at 1 k-point): 26 s on 16 vCPUs (AMD EPYC).", "Our DFT code, r²SCAN single point with band energies (8 atoms, 100 k-points, bands at 4 k-points): 16 s on 4 vCPUs (Intel Xeon).", "Our DFT code, r²SCAN DFPT Γ-point phonons, permittivity and Born charges with their ground state (8 atoms, 49 k-points, further k-points of its own for the field's response): 14 s on 16 vCPUs (AMD EPYC).", "pydefect, finite-size charge corrections, 14 runs: 2 to 3 s each on 4 vCPUs, summing to 38 s.", "Its runs, timed or not, include those on the perfect crystal, and the semilocal search for the defect's structures."]}}